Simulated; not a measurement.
{"formula": "LaYAgAu", "space_group": "F-43m", "property": "Mössbauer parameters", "of": {"nucleus": "197Au"}, "method": {"name": "r²SCAN", "program": "dft", "known_error": "In our tests on ten salts, and no alloy, its splittings missed the measured ones by 0.4 mm/s on average, and by as much where they were small."}, "notes": ["The parameters are for atoms at rest. They are calculated with harder PAW data than usual. Velocities are for the γ ray of 77.3 keV.", "The line was fitted to shifts from −1.47 to +2.45 mm/s, so one outside that range may be further off.", "The values leave out spin–orbit coupling."], "structure": {"cell": {"a": 7.407}, "sites": [["La", "4a", 0, 0, 0], ["Y", "4b", 0.5, 0.5, 0.5], ["Ag", "4c", 0.25, 0.25, 0.25], ["Au", "4d", 0.75, 0.75, 0.75]], "relaxed_in": "r²SCAN", "starting_structure": "a calculated one from the Open Quantum Materials Database"}, "values": {"sites": {"Au": {"isomer_shift_mm_per_s": null, "quadrupole_splitting_mm_per_s": 0}}}, "ground_state": {"method": "r²SCAN", "program": "dft", "energy_above_hull_meV_per_atom": 51, "magnetic_order": "none"}, "notes_on_the_results": {"notes": ["At Au the isomer shift comes out as +5.87 mm/s.", "By Löwdin's projections, Au's d orbitals hold 9.59 electrons. These counts move charge from anions to cations, so they compare only between sites with like neighbours, and to about 0.03 electron.", "The isomer shift is against a source in Pt, from the density at the nucleus by a straight line that is fitted to the measured shifts of 12 sites. It misses those by nearly a fifth of their range, so the shift isn't given as a value."]}, "run_times": {"this_property": ["r²SCAN single point with electric field gradients, 2 runs (4 atoms, 800 eV cutoff): 80 s (16×16×16 k-mesh) and 2.8 min (22×22×22 k-mesh) on 4 vCPUs (Intel Xeon).", "r²SCAN single point (4 atoms, 13×13×13 k-mesh): 19 s on 4 vCPUs (Intel Xeon).", "Together these used 18 vCPU-minutes."]}}